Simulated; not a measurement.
{"formula": "MgHfF6", "space_group": "Fm-3m", "property": "surface energy and band edges", "of": {"face": "(2 1 0)", "termination": "F (out of MgHfF4), with half a plane of F at 0.89 Å, MgHfF3 (out of MgHfF4) at 1.79 Å and 2 F at 2.68 Å beneath it as cut"}, "method": {"name": "r²SCAN on a slab", "program": "dft"}, "notes": ["The cut isn't flat, but goes round some atoms.", "The cut breaks 8.5 Mg–F (1.98 Å) bonds per nm², for the two new faces together.", "The slab is bare and stoichiometric. A learned potential (PET-OMat) chose its cut and starting positions, from which r²SCAN relaxed it.", "The values leave out spin–orbit coupling.", "The remaining notes are on the crystal's structure and ground state.", "The gap of a halide in r²SCAN is typically 25 to 35% too narrow, by our tests."], "caution": "Some of these results are doubtful; see the notes after them.", "values": {"surface_energy_J_per_m2": null, "ionisation_energy_eV": null, "electron_affinity_eV": null}, "structure": {"cell": {"a": 7.952}, "sites": [["Mg", "4a", 0, 0, 0], ["Hf", "4b", 0.5, 0.5, 0.5], ["F", "24e", 0.2486, 0, 0]], "relaxed_in": "r²SCAN", "starting_structure": "a calculated one, made by putting other elements into a structure from the Materials Project or the Crystallography Open Database and relaxing it with the learned potential PET-OMat", "slab": {"atoms": 48, "thickness_A": 10.7, "surface_cell": {"a": 7.95, "b": 9.74, "gamma": 114.1}}}, "ground_state": {"method": "r²SCAN", "program": "dft", "energy_above_hull_meV_per_atom": 0, "magnetic_order": "none"}, "notes_on_the_results": {"notes": ["More than 3.5 Å below the face, neighbouring atoms move 1.0 Å against each other as the slab relaxes, so it may no longer be a piece of this crystal. So its figures are unreliable, and none is given as a value."], "on_the_method": {"known_error": "None applies, since it gives no value."}}, "run_times": {"this_property": ["The learned potential PET-OMat, first guess at the structure, which DFT may not use (8 atoms): 10 s on 4 vCPUs (AMD EPYC).", "The learned potential PET-OMat, screening and relaxations of candidate slabs, 2 runs (at most 128 atoms): 2.2 min (1 face) and 9.7 min (8 faces) on 16 vCPUs (AMD EPYC).", "r²SCAN relaxation in a fixed cell (24 atoms, 9 k-points, cell with vacuum, 5 steps): 13 s on 4 vCPUs (Intel Xeon).", "r²SCAN relaxation in a fixed cell, 2 runs (9 k-points, cell with vacuum): 14 s (40 atoms, 5 steps) and 85 s (48 atoms, 14 steps) on 16 vCPUs (AMD EPYC).", "r²SCAN single point, 5 runs: from 6 s (8 atoms, 112 k-points) to 38 s (40 atoms, 16 k-points, cell with vacuum) on 4 vCPUs (Intel Xeon), summing to 81 s.", "r²SCAN single point (48 atoms, 9 k-points, cell with vacuum): 21 s on 16 vCPUs (AMD EPYC).", "r²SCAN single point with band energies (40 atoms, 16 k-points, bands at 17 k-points, cell with vacuum): 28 s on 16 vCPUs (AMD EPYC).", "r²SCAN single point with band energies (8 atoms, 4×4×4 k-mesh, bands at 1 k-point): 3 s on 4 vCPUs (Intel Xeon).", "HSE06 single point, 2 runs: 7 s (8 atoms, 4×4×4 k-mesh) and 22 s (24 atoms, 9 k-points, cell with vacuum) on 16 vCPUs (AMD EPYC).", "Together these used 4.1 vCPU-hours.", "These runs were for 2 cuts of its faces together."]}}